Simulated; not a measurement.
{"property": "how strain changes a point defect's energies", "host": "B2 NiAl", "formula": "NiAl", "defect": "In on a site of Ni", "symbol": "In_Ni", "method": "Plane-wave PAW DFT, in a supercell of 128 sites with 6×6×6 k-points, Methfessel–Paxton smearing of 0.2 eV and the defect's own symmetry, at 0 K and without vibrations, dispersion or spin–orbit coupling. It started on that site and was rattled and relaxed, and no other site was searched. PBEsol relaxed the atoms to 0.005 eV/Å without strain, and to 0.01 at each strain of the series. r²SCAN and RPBE each moved the atoms again, without strain. Each method has its own lattice and elastic constants, and its cutoff's middle is 390 eV in PBEsol, 570 eV in r²SCAN and 390 eV in RPBE. Each relaxed cell was searched for lower electronic states of that symmetry. A strained one starts from the unstrained structure and magnetic order, so another form may come lower under strain. Dipoles come from the stress less the perfect supercell's, averaged over the defect's own symmetry.", "known_error": "On about 4×4×4 k-points the main method (PBEsol, or RPBE in Fe, Co and Ni) missed 63 measured volumes of solutes and vacancies in elemental metals by just over 25% of their mean size on average, with every clear sign right, which narrowly fails a mark that was set beforehand. It was worst in iron and for both vacancies that were checked, whose contractions came out about twice the measured ones. No compound was checked. The series' departures from straight lines depend on the k-mesh, and are unsure.", "definitions": "Strain and stress are positive in tension. The conventional cell's a lies along x and its b in the plane of x and y, and tensors are listed as xx, yy, zz, yz, xz and xy. The elastic dipole is minus the formation energy's slope in the strain, with the atoms' chemical potentials fixed. The relaxation volume is that energy's slope in the pressure, where 1 Å³ is 6.24 meV/GPa. It's the crystal's change of volume at a fixed number of sites. An atom's listed neighbours are only its nearest, and may leave out bonds that are over about a tenth longer. Under biaxial strain the crystal is a film on the named plane with a free face, and under uniaxial stress a bar along the named direction with free sides, both by linear elasticity.", "notes": [], "host_crystal": {"space_group": "Pm-3m", "a_b_c_Å": {"PBEsol": [2.862, 2.862, 2.862], "r²SCAN": [2.864, 2.864, 2.864], "RPBE": [2.916, 2.916, 2.916]}, "volume_per_atom_Å3": {"PBEsol": 11.72, "r²SCAN": 11.74, "RPBE": 12.4}, "bulk_modulus_GPa": {"PBEsol": 173, "r²SCAN": 176, "RPBE": 149}, "elastic_constants_in_PBEsol_GPa": {"C11": 225, "C12": 147, "C44": 128}}, "structure_in_PBEsol": {"point_group_within_0.04_Å": "m-3m", "in_words": "One In has 8 Al at 2.66 Å and 6 Ni at 2.84 Å, and lies on a site of Ni, which in the perfect crystal has 8 neighbours at a mean 2.48 Å.", "nearest_atoms_Å": ["In 0.00 0.00 0.00", "Al 1.54 1.54 1.54", "Al -1.54 1.54 1.54", "Al 1.54 1.54 -1.54", "Al -1.54 1.54 -1.54", "Al -1.54 -1.54 1.54", "Al 1.54 -1.54 1.54", "Al -1.54 -1.54 -1.54", "Al 1.54 -1.54 -1.54", "Ni 0.00 0.00 2.84", "Ni 2.84 0.00 0.00", "Ni -2.84 0.00 0.00", "Ni 0.00 0.00 -2.84", "Ni 0.00 2.84 0.00", "Ni 0.00 -2.84 0.00"]}, "Bader_charges_and_volumes_in_PBEsol": "In -0.90 e and 19.8 Å³; the perfect host's Al +1.74 e and 6.2 Å³; the perfect host's Ni -1.74 e and 17.2 Å³", "elastic_dipole_eV": {"PBEsol": [14.6, 14.6, 14.6, 0.0, 0.0, 0.0], "r²SCAN": [15.1, 15.1, 15.1, 0.0, 0.0, 0.0], "RPBE": [13.7, 13.7, 13.7, 0.0, 0.0, 0.0]}, "relaxation_volume_Å3": {"PBEsol": 13.5, "r²SCAN": 13.7, "RPBE": 14.7}, "slopes_of_the_formation_energy": {"meV_per_%_of_biaxial_strain": {"(0 0 1)": {"PBEsol": -101, "r²SCAN": -109, "RPBE": -94}}, "meV_per_%_of_strain_under_uniaxial_stress": {"[1 0 0]": {"PBEsol": -31, "r²SCAN": -33, "RPBE": -28}}}, "agreement_of_the_methods": "Each of the defect's volumes and slopes has 3 methods. Of the 3 that aren't close to zero, they agree on every sign, and their range is a median 14% of the largest size.", "series_in_PBEsol": {"hydrostatic_pressure": {"volume_change_%": [-1.5, 0.0, 1.5], "pressure_GPa": [2.68, 0.0, -2.5], "defect": {"change_in_formation_energy_meV": [222, 0, -215], "mean_distance_from_In_to_its_8_nearest_Al_Å": [2.647, 2.662, 2.678]}}, "biaxial_strain_on_(0 0 1)": {"strain_%": [-2.0, -1.0, 0.0, 1.0, 2.0], "stress_GPa": [-3.42, -1.75, 0.0, 1.86, 3.87], "volume_change_per_unit_strain": 0.69, "defect": {"change_in_formation_energy_meV": [200, 98, 0, -105, -208], "mean_distance_from_In_to_its_8_nearest_Al_Å": [2.649, 2.655, 2.662, 2.67, 2.679]}}, "uniaxial_stress_along_[1 0 0]": {"strain_%": [-1.0, 0.0, 1.0], "stress_GPa": [-1.16, 0.0, 1.02], "volume_change_per_unit_strain": 0.21, "defect": {"change_in_formation_energy_meV": [29, 0, -32], "mean_distance_from_In_to_its_8_nearest_Al_Å": [2.66, 2.662, 2.665]}}}, "run_times": ["PBEsol relaxation, in the DFT code (128 atoms): 26 s on 32 vCPUs (AMD EPYC).", "PBEsol relaxation and search for lower states of the perfect supercell, in the DFT code (128 atoms): 56 s on 32 vCPUs (AMD EPYC).", "PBEsol relaxation and search for lower states, in the DFT code (128 atoms): 89 s on 32 vCPUs (AMD EPYC).", "PBEsol relaxations and searches for lower states under strain of the perfect supercell, in the DFT code, 3 runs (128 atoms): 116 to 393 s each on 32 vCPUs (AMD EPYC).", "PBEsol relaxations and searches for lower states under strain, in the DFT code, 3 runs (128 atoms): 231 to 405 s each on 32 vCPUs (AMD EPYC, Intel Xeon).", "r²SCAN relaxation and search for lower states of the perfect supercell, in the DFT code (128 atoms): 123 s on 32 vCPUs (AMD EPYC).", "r²SCAN relaxation and search for lower states, in the DFT code (128 atoms): 262 s on 32 vCPUs (Intel Xeon).", "RPBE relaxation and search for lower states of the perfect supercell, in the DFT code (128 atoms): 76 s on 32 vCPUs (AMD EPYC).", "RPBE relaxation and search for lower states, in the DFT code (128 atoms): 71 s on 32 vCPUs (AMD EPYC)."]}